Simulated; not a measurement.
{"formula": "Bi2O3", "space_group": "P2_1/c", "property": "sound speeds, the Debye temperature, and rough estimates of the thermal conductivity", "method": {"name": "Christoffel's equation for sound, starting from the crystal as relaxed in r²SCAN+D3", "program": "dft", "run_in": "r²SCAN+D3", "by_quantity": ["Debye temperature, longitudinal speed of sound, transverse speed of sound: r²SCAN+D3, from the elastic constants"], "in_general": "The elastic constants, from strained cells in the ground state's own method, give the speeds and the Debye temperature. Cahill's model gives the conductivity of a glass, and Slack's formula a rough one for the crystal, with no scattering calculated and the anharmonicity guessed from Poisson's ratio. In our test on 51 measured crystals, with r²SCAN's elastic constants, Slack's was typically off by a factor of 2.6, either way. The ground state's own program gives the stresses. Our own scripts fit the elastic constants to them, and apply the published formulas."}, "structure": {"cell": {"a": 5.858, "b": 8.103, "c": 7.463, "beta": 112.8}, "sites": [["Bi", "4e", 0.023, 0.1852, 0.3637], ["Bi", "4e", 0.4592, 0.5441, 0.7233], ["O", "4e", 0.2311, 0.5303, 0.9898], ["O", "4e", 0.2652, 0.5483, 0.374], ["O", "4e", 0.2767, 0.1992, 0.2079]], "relaxed_in": "r²SCAN+D3", "starting_structure": "a measured one from the Crystallography Open Database"}, "values": {"longitudinal_sound_speed_of_a_polycrystal_in_km/s": 3.38, "shear_sound_speed_of_a_polycrystal_in_km/s": 1.86, "Debye_mean_of_the_sound_speeds_in_km/s": 2.04, "highest_sound_speed_in_any_direction_in_km/s": 4.08, "lowest_sound_speed_in_any_direction_in_km/s": 1.37, "acoustic_impedance_of_a_polycrystal_in_MRayl": 32.0, "Debye_temperature_from_the_elastic_constants_in_K": 239, "least_lattice_thermal_conductivity_at_300_K_by_Cahill's_model_in_W/(m_K)": 0.59, "lattice_thermal_conductivity_at_300_K_by_Slack's_formula_in_W/(m_K)": 1.7}, "notes_on_the_results": {"notes": ["Sound, from the elastic constants by the DFT code's r²SCAN+D3: in a polycrystal 3.38 km/s lengthwise and 1.86 in shear, from a bulk modulus of 64.2 GPa, a shear modulus of 32.9 GPa and a density of 9.48 g/cm³. Its acoustic impedance is 32.0 MRayl.", "The three waves' speeds in km/s are 3.56, 2.28 and 1.93 along a; 2.83, 2.34 and 1.59 along b; 3.64, 1.93 and 1.60 along c. Over all directions they range from 1.37 to 4.08.", "Debye temperature: 239 K, from a mean speed of 2.04 km/s, which is over the single crystal's directions and weights the slowest waves most.", "Cahill's model gives 0.59 W/(m K) at 300 K for the conductivity that its lattice would have as a glass, which is roughly the least that it could have.", "Slack's formula gives 1.7 W/(m K) at 300 K, for 20 atoms in the primitive cell and a Grüneisen parameter of 1.66, which is only guessed from Poisson's ratio, 0.28. No scattering of phonons was calculated."]}, "run_times": {"this_calculation": ["r²SCAN+D3 relaxation in a fixed cell for the elastic constants, 9 runs (20 atoms, 60 k-points): from 14 s (3 steps) to 87 s (7 steps) on 16 vCPUs, summing to 7.0 min."]}}